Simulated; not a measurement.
{"reaction": "[Cu(NO₃)(H₂O)₅]⁺ + e⁻ ⇌ [Cu(NO₃)(H₂O)₃] + 2 H₂O", "what": "Reduction of Cu(II) with 1 × nitrate, at a net charge of +1, to Cu(I), with no proton", "ligand": {"name": "nitrate", "as_a_neutral_molecule": "HNO₃", "SMILES_without_its_movable_protons,_and_with_its_donors_numbered": "[O-:1][N+]([O-:2])=[O:3]"}, "about": "An equilibrium in water at 25 °C and infinite dilution, of the sort that decides what wet etches, cleans and polishes dissolve and keep in solution. A complex here has one central atom, and is given in its lowest form found, with whatever number of bound waters that has. Ions and ligands are crossed to fill series, so many of these species would really precipitate, polymerise or react further, or form too slowly to be seen, and none of that is considered.", "series": ["Reduction of M(II) with 1 × nitrate, at a net charge of +1, to M(I), with no proton", "Reduction of Cu(II) with 1 × L, at a net charge of +1, to Cu(I), with no proton", "Reduction of Cu(II) with n × nitrate, at a net charge of +2 − n, to Cu(I), with no proton", "Reduction of Cu(II) with 1 × nitrate, at a net charge of q, to Cu(I), with no proton"], "method": {"solvent": "There are two models of the water, both inside a continuum. The fuller one gives each solute 12 explicit outer waters, beyond any that are bound to its centre. The other has no outer waters. The continuum has no hydrogen bonds, and hydrates small or highly charged ions too weakly, so without outer waters a reaction that neutralises charge is often too favourable by many powers of ten.", "structures": "The learned potential OrbMol-v2, with a cheap continuum and corrections from DFT, searched the number of bound waters, the donors, the protons' places, the shape and the conformation. The lowest forms were then relaxed in B3LYP-D4 by PySCF, in C-PCM water with SMD's radii, with def2-SVP on H to F, def2-TZVP on heavier atoms (less the main groups' f functions), and diffuse functions on N, chalcogens and halogens. They were ranked by their free energy in ωB97M-V, the main method, less 8 kJ/mol for each bound water, which is our estimate of its gain from outer waters. The lowest was given outer waters, as were any close second and any likely form with one or two more bound waters, which may last only among outer ones. The lowest of those was then taken, by that method and the potential's vibrations, or by DFT's own where those were in doubt. It's used in every method. The model with no outer waters uses the form from which that cluster was begun, which needn't be its own lowest. Except under its clusters, a species is described below as it is with no outer waters.", "outer_waters": "The learned potential searched about 250 arrangements of the outer waters on that form, and B3LYP-D4 relaxed the whole of the likeliest cluster in which the solute keeps its protons and ligands. Its vibrations are from one-sided differences of DFT's forces, less the potential's estimate of their anharmonic error. A solute X has the chemical potential of X(H₂O)₁₂, less that of (H₂O)₁₂ at a twelfth of the liquid's concentration. One minimum so stands for the liquid's many arrangements. Bound waters may come off as it relaxes, which leaves more than 12 outer ones, and those further ones are subtracted at water's own chemical potential. The solute's conformation isn't searched again among the waters, so it may keep an inner hydrogen bond that they would really open. A free ligand, or an ion with only water's ligands, usually has the mean of two or three independent searches. Any CCSD(T) value with outer waters is ωB97M-V's, plus what CCSD(T) changes in the reaction without them, in which each proton is for this counted as H₃O⁺ less H₂O. There is none if a species has another form among the waters.", "free_energies": "All methods share the terms for nuclear motion: a rigid rotor with B3LYP-D4's unscaled harmonic vibrations, from differences of its forces, with Grimme's free-rotor entropy for modes under about 100 cm⁻¹. Small imaginary wavenumbers, which waters' nearly free turns often give, count as real. The terms include the spin's multiplicity and the symmetry number, which for a complex and its clusters is that of its donors on the nearest ideal polyhedron, halved if it's chiral and its ligand isn't. A linear complex has the whole molecule's, if that is larger. Other forms, conformers and orbital degeneracy aren't counted. Solutes are at 1 mol/L, and water is the pure liquid.", "energies": "Final energies are single points by PySCF, in the def2-TZVPD basis with density fitting, in SMD's continuum of water at 25 °C, with SMD18's radii for Br and I and at least 2 Å for each metal. Elements past Kr have def2's scalar-relativistic core potentials, and there is no other relativity, no spin–orbit coupling and no counterpoise correction. The second continuum is C-PCM, with 1.2 times the van der Waals radii (1.32 Å for H, and at least 2.4 Å for metals) and no surface tensions. The values in a vacuum are on the same structures. There most ions with two or more negative charges don't bind their last electrons, which only the basis holds in. Open shells are unrestricted. Several fillings of the centre's open shell were tried where its levels lie close.", "water": "With outer waters, a water molecule's chemical potential is the step from (H₂O)₁₂ to (H₂O)₁₃, by the means of about 16 searches of each. Without them, it's that of one molecule in the continuum, at 55.34 mol/L.", "protons": "With outer waters, the proton's chemical potential is calculated, as the step from (H₂O)₁₂ to H⁺(H₂O)₁₂. Without them it isn't calculated: its hydration free energy is −1112.5 kJ/mol, which Tissandier and colleagues derived from measurements (as given by Kelly, Cramer and Truhlar, J. Phys. Chem. B 111, 408).", "electrons": "The electron is at the standard hydrogen electrode, with H₂ gas at 1 bar calculated in the same method.", "properties": "Charges, spins and Wiberg's bond orders are of ωB97M-V's orbitals in SMD, in intrinsic atomic orbitals that are built on the free atoms' Hartree–Fock orbitals. The frontier levels are that calculation's too, where the lowest empty one is often a diffuse state, and the dipole is about the centre of mass.", "tests": "Of 464 species that were searched again with twice the starts, 13 came out over 14 kJ/mol lower with outer waters, which is 2.5 powers of ten in a constant, and 13 as much higher. The largest fall was 25 kJ/mol. Of 925 searches of outer waters on ions that had several, 1 ended over 25 kJ/mol above their middle one, or the lower of two. Such a stray is left out, but wouldn't be noticed in a complex with a ligand, which nearly always has only one. In 189 reactions with no outer waters, ωB97M-V/def2-QZVPPD was 2.9 kJ/mol from the main method on average (4.2% of their free energies' mean size). In 189 reactions with no outer waters, ωB97M-V by Psi4 was 0.9 kJ/mol from the main method on average (1.3% of their free energies' mean size).", "runs": "The runs below include those on rival forms, whose warnings needn't apply to the forms that are used."}, "results": [{"model": "with 12 outer waters", "equation": "[Cu(NO₃)(H₂O)₅]⁺ + e⁻ ⇌ [Cu(NO₃)(H₂O)₃] + 2 H₂O", "known_error": "Against 76 potentials that were measured, or follow from measured constants, ωB97M-V's values with 12 outer waters were 0.20 V off on average (34% of their mean size), with a mean error of +0.12. The other methods' average misses were: PBE0-D3(BJ) 0.19, r²SCAN-D4 0.31, CCSD(T) 0.08 (on 12). Between like-charged cases that differ only in the ion or the ligand, the 104 changes were off by 35% of their measured mean size, and 96% of the 83 of 0.2 V or more had the right sign. Within one oxidation state, the 46 changes were off by 14% of their measured mean size, and 100% of the 35 of 0.2 V or more had the right sign. The check of ωB97M-V, whose marks were 0.3 V, 50% and 85%, was passed. For the 4 with this case's charges, the mean error was +0.19. For the 12 with this ion, the mean error was −0.09, with a standard deviation of 0.09. Too few have this ligand to give an error for those.", "scatter": "Independent searches of one solute's outer waters scatter by about 6 kJ/mol, which here is a standard deviation of about 0.08 in the value.", "standard potential against the hydrogen electrode, in V": {"ωB97M-V": 0.2, "PBE0-D3(BJ)": 0.27, "r²SCAN-D4": 0.07}, "agreement": "The 3 methods agree in sign, and span 0.20, or 100% of ωB97M-V's value. They share the structures and the model of the water, whose errors aren't in that spread."}, {"model": "with no outer waters", "equation": "[Cu(NO₃)(H₂O)₅]⁺ + e⁻ ⇌ [Cu(NO₃)(H₂O)₃] + 2 H₂O", "known_error": "Against 76 potentials that were measured, or follow from measured constants, ωB97M-V's values with no outer waters were 0.47 V off on average (83% of their mean size), with a mean error of +0.43. The other methods' average misses were: PBE0-D3(BJ) 0.36, r²SCAN-D4 0.27, LC-ωPBE-D3(BJ) 0.44, CCSD(T) 0.29 (on 12). Between like-charged cases that differ only in the ion or the ligand, the 104 changes were off by 29% of their measured mean size, and 99% of the 83 of 0.2 V or more had the right sign. Within one oxidation state, the 46 changes were off by 18% of their measured mean size, and 100% of the 35 of 0.2 V or more had the right sign. The check of ωB97M-V, whose marks were 0.3 V, 50% and 85%, was missed. For the 4 with this case's charges, the mean error was +0.48. For the 12 with this ion, the mean error was +0.38, with a standard deviation of 0.18. Too few have this ligand to give an error for those.", "standard potential against the hydrogen electrode, in V": {"ωB97M-V": 0.66, "PBE0-D3(BJ)": 0.48, "r²SCAN-D4": 0.22, "LC-ωPBE-D3(BJ)": 0.73}, "agreement": "The 4 methods agree in sign, and span 0.51, or 77% of ωB97M-V's value. They share the structures and the model of the water, whose errors aren't in that spread.", "in_another_continuum": {"ωB97M-V in C-PCM": 0.78}}], "free_energy's_parts_kJ_per_mol, with H₂ as the reductant": {"ωB97M-V energy in a vacuum": 929.2, "ωB97M-V SMD solvation": 207.4, "the protons' cited hydration": -1112.5, "B3LYP-D4 nuclear motion, with spin and symmetry": -87.3, "total with no outer waters": -63.3, "ωB97M-V change to the model with outer waters": 43.9, "total with 12 outer waters": -19.4}, "species": [{"species": "[Cu(NO₃)(H₂O)₅]⁺", "spin": "doublet", "spins_tried": ["doublet"], "ωB97M-V_⟨S²⟩": 0.751, "coordination_number": 6, "shape": "octahedral", "opposite_each_other": ["H₂O and H₂O", "H₂O and H₂O", "H₂O and O of NO₃"], "bonds_to_the_centre": [{"donor": "O of NO₃", "B3LYP-D4_lengths_Å": [2.038], "ωB97M-V_bond_orders": [0.19]}, {"donor": "H₂O", "B3LYP-D4_lengths_Å": [2.0, 2.019, 2.048, 2.313, 2.323], "ωB97M-V_bond_orders": [0.2, 0.17, 0.16, 0.07, 0.07]}], "ωB97M-V_charges_e": {"Cu": 1.46, "NO₃": -0.81, "H₂O, on average": 0.07}, "ωB97M-V_spin_on_the_centre": 0.8, "most_positive_proton": {"on": "O", "ωB97M-V_charge_e": 0.442, "B3LYP-D4_bond_length_Å": 0.972}, "ωB97M-V_levels_eV": {"highest filled": -10.658, "lowest empty": -1.08}, "ωB97M-V_dipole_D": 19.65, "ωB97M-V_SMD_solvation_energy_kJ_per_mol": -400.5, "B3LYP-D4_zero_point_energy_kJ_per_mol": 362.8, "symmetry_number": 4, "searched": {"relaxations by the learned potential": 528, "constitutions ranked by DFT": 32, "forms that DFT began to relax": 11}, "other_forms": [{"form": "[Cu(NO₃)(H₂O)₄]⁺", "spin": "doublet", "shape": "square pyramidal", "donors": {"O of NO₃": 1, "H₂O": 4}, "free_energy_above_it_with_no_outer_waters_kJ_per_mol": {"ωB97M-V": 3.7, "PBE0-D3(BJ)": 0.6, "r²SCAN-D4": 3.3, "LC-ωPBE-D3(BJ)": -2.4}}, {"form": "[Cu(NO₃)(H₂O)₃]⁺", "spin": "doublet", "shape": "square pyramidal", "donors": {"O of NO₃": 2, "H₂O": 3}, "free_energy_above_it_with_no_outer_waters_kJ_per_mol": {"ωB97M-V": 10.9, "PBE0-D3(BJ)": 6.6, "r²SCAN-D4": 6.3, "LC-ωPBE-D3(BJ)": 1.8}}], "B3LYP-D4_harmonic_wavenumbers_cm⁻¹": "68i 27 46 63 72 80 93 103 116 130 133 142 148 153 168 183 209 213 233 303 308 314 334 367 402 409 419 511 514 632 649 674 732 761 821 833 1096 1317 1475 1573 1574 1575 1580 1589 3440 3734 3735 3763 3765 3774 3807 3808 3841 3843", "B3LYP-D4_atoms_Å": "Cu 0.000 0.000 0.000; O -0.005 1.359 -1.519; N -0.565 2.511 -1.525; O -0.692 3.088 -2.604; O -0.954 3.019 -0.458; O 0.088 1.406 1.419; O 2.312 -0.054 -0.038; O -0.011 -1.513 1.380; O 0.023 -1.395 -1.459; O -2.323 0.000 0.005; H -2.692 0.804 0.404; H -0.457 -1.124 -2.261; H -0.747 -1.447 2.012; H -0.445 1.193 2.203; H 2.723 0.185 0.808; H 0.796 -1.530 1.922; H 2.686 -0.922 -0.258; H -0.374 -2.241 -1.188; H -2.718 -0.728 0.510; H -0.339 2.186 0.990", "its_clusters_with_outer_waters": [{"hydrogen_bonds_given_to_the_outer_waters": 9, "hydrogen_bonds_taken_from_them": 5, "ωB97M-V_charge_on_them_e": 0.4, "B3LYP-D4_bonds_to_the_centre_Å": {"O of NO₃": [2.087], "H₂O": [1.999, 2.0, 2.058, 2.341, 2.344]}, "ωB97M-V_chemical_potential_less_that_with_no_outer_waters_kJ_per_mol": -19.5}], "the_first_cluster's_B3LYP-D4_atoms_Å": "Cu 0.000 0.000 0.000; O 0.295 1.053 -1.777; N 0.897 2.150 -1.980; O 1.300 2.396 -3.125; O 1.065 2.960 -1.049; O 0.093 1.656 1.116; O 2.338 -0.058 0.151; O -0.249 -1.174 1.672; O -0.040 -1.607 -1.190; O -2.304 0.300 -0.293; H -2.563 0.936 0.409; H -0.503 -1.460 -2.080; H -0.913 -0.820 2.326; H -0.828 1.918 1.426; H 2.534 -0.552 0.971; H 0.620 -1.231 2.155; H 2.645 -0.621 -0.589; H -0.464 -2.387 -0.757; H -2.808 -0.530 -0.112; H 0.407 2.348 0.487; O -3.495 4.308 2.821; H -4.442 4.231 3.022; H -3.100 4.648 3.639; O 2.190 -1.075 2.771; H 2.559 -1.656 3.452; H 2.132 -0.166 3.163; O 2.530 -1.592 -2.207; H 1.640 -1.832 -1.864; H 3.008 -2.428 -2.314; O -1.237 -3.394 0.458; H -0.993 -4.297 0.711; H -0.844 -2.787 1.128; O 1.432 -0.251 -4.445; H 1.915 -0.731 -3.736; H 1.392 0.669 -4.119; O -3.599 -2.073 0.224; H -4.212 -2.415 -0.445; H -2.838 -2.703 0.250; O -1.061 -1.202 -3.566; H -0.243 -0.837 -3.979; H -1.665 -0.429 -3.448; O 1.777 1.530 3.352; H 1.157 1.628 2.594; H 1.252 1.745 4.138; O -2.691 0.930 -2.926; H -2.623 0.769 -1.952; H -3.630 0.827 -3.137; O -4.351 -1.653 2.822; H -4.455 -2.507 3.268; H -4.160 -1.874 1.878; O -2.381 1.976 1.901; H -2.789 2.793 2.274; H -2.388 1.282 2.602; O -2.109 -0.278 3.399; H -2.935 -0.822 3.282; H -1.885 -0.321 4.341"}, {"species": "[Cu(NO₃)(H₂O)₃]", "spin": "singlet", "coordination_number": 4, "shape": "tetrahedral", "bonds_to_the_centre": [{"donor": "O of NO₃", "B3LYP-D4_lengths_Å": [2.151], "ωB97M-V_bond_orders": [0.11]}, {"donor": "H₂O", "B3LYP-D4_lengths_Å": [2.111, 2.143, 2.151], "ωB97M-V_bond_orders": [0.12, 0.11, 0.1]}], "ωB97M-V_charges_e": {"Cu": 0.75, "NO₃": -0.88, "H₂O, on average": 0.04}, "most_positive_proton": {"on": "O", "ωB97M-V_charge_e": 0.431, "B3LYP-D4_bond_length_Å": 0.971}, "ωB97M-V_levels_eV": {"highest filled": -8.415, "lowest empty": 0.488}, "ωB97M-V_dipole_D": 15.26, "ωB97M-V_SMD_solvation_energy_kJ_per_mol": -131.6, "B3LYP-D4_zero_point_energy_kJ_per_mol": 228.2, "symmetry_number": 3, "searched": {"relaxations by the learned potential": 528, "constitutions ranked by DFT": 28, "forms that DFT began to relax": 15}, "other_forms": [{"form": "[Cu(NO₃)(H₂O)₂]", "spin": "singlet", "shape": "T-shaped", "donors": {"O of NO₃": 1, "H₂O": 2}, "free_energy_above_it_with_no_outer_waters_kJ_per_mol": {"ωB97M-V": -3.5, "PBE0-D3(BJ)": -4.0, "r²SCAN-D4": -3.6, "LC-ωPBE-D3(BJ)": -6.5}}, {"form": "[Cu(NO₃)(H₂O)]", "spin": "singlet", "shape": "linear", "donors": {"O of NO₃": 1, "H₂O": 1}, "free_energy_above_it_with_no_outer_waters_kJ_per_mol": {"ωB97M-V": -9.6, "PBE0-D3(BJ)": -10.6, "r²SCAN-D4": -7.1, "LC-ωPBE-D3(BJ)": -15.9}}], "B3LYP-D4_harmonic_wavenumbers_cm⁻¹": "17i 20 29 32 35 40 43 59 90 174 194 241 267 279 341 363 387 466 474 497 714 746 776 815 1101 1338 1416 1575 1576 1580 3475 3760 3760 3808 3832 3834", "B3LYP-D4_atoms_Å": "Cu 0.000 0.000 0.000; O -1.855 -1.389 -2.270; N -1.889 -2.094 -1.234; O -1.216 -1.760 -0.218; O -2.581 -3.124 -1.196; O -0.458 0.885 1.861; O -0.378 0.893 -1.911; O 2.065 -0.594 0.101; H -0.982 0.179 -2.219; H 2.575 -0.337 -0.684; H -0.216 1.823 1.915; H -0.925 1.692 -1.857; H -1.405 0.860 2.076; H 2.546 -0.201 0.847", "forms_compared_with_outer_waters": {"about": "Each is from its own search, and as DFT left it. Their free energies are by ωB97M-V and the learned potential's vibrations, and are unsure by about 10 kJ/mol. ", "forms": [{"form": "[Cu(NO₃)(H₂O)₃]", "spin": "singlet", "shape": "tetrahedral", "donors": {"O of NO₃": 1, "H₂O": 3}, "free_energy_kJ_per_mol": 0}, {"form": "[Cu(NO₃)(H₂O)]", "spin": "singlet", "shape": "linear", "donors": {"O of NO₃": 1, "H₂O": 1}, "free_energy_kJ_per_mol": 8}]}, "its_clusters_with_outer_waters": [{"hydrogen_bonds_given_to_the_outer_waters": 6, "hydrogen_bonds_taken_from_them": 6, "ωB97M-V_charge_on_them_e": 0.1, "B3LYP-D4_bonds_to_the_centre_Å": {"O of NO₃": [2.007], "H₂O": [2.067, 2.231, 2.331]}, "ωB97M-V_chemical_potential_less_that_with_no_outer_waters_kJ_per_mol": -0.7}], "the_first_cluster's_B3LYP-D4_atoms_Å": "Cu 0.000 0.000 0.000; O 0.100 -2.845 -1.017; N -0.408 -2.865 0.118; O -0.589 -1.769 0.743; O -0.748 -3.926 0.664; O -0.186 1.207 1.986; O -0.358 1.640 -1.205; O 2.218 0.208 -0.112; H -0.194 1.407 -2.152; H 2.337 1.140 0.151; H 0.310 2.003 1.708; H -1.296 1.950 -1.132; H -1.139 1.455 2.032; H 2.593 -0.351 0.620; O -2.903 1.564 1.858; H -3.164 0.620 1.694; H -3.471 1.884 2.575; O -2.931 2.328 -0.762; H -3.312 3.193 -0.972; H -3.010 2.212 0.217; O -3.716 -3.808 0.771; H -3.730 -2.842 0.954; H -2.773 -4.038 0.859; O 0.951 -0.695 3.572; H 1.232 -0.300 4.411; H 0.523 0.040 3.068; O 0.269 0.664 -3.640; H 0.353 1.156 -4.470; H 1.173 0.309 -3.425; O -1.512 -1.362 -2.952; H -0.957 -1.864 -2.326; H -0.921 -0.646 -3.277; O 2.589 -0.389 -2.751; H 3.414 0.013 -3.062; H 2.539 -0.171 -1.788; O -3.618 -0.294 -1.515; H -3.426 0.660 -1.395; H -2.855 -0.652 -2.031; O 2.970 -1.422 1.887; H 3.825 -1.248 2.308; H 2.289 -1.182 2.568; O -3.330 -1.027 1.085; H -3.457 -0.800 0.123; H -2.388 -1.278 1.135; O 1.451 2.915 0.444; H 1.684 3.849 0.340; H 0.825 2.704 -0.286; O -4.084 -3.793 -1.990; H -3.968 -3.836 -1.011; H -4.293 -4.702 -2.250"}], "run_times": ["a search by a learned potential (OrbMol-v2, with a cheap continuum), with single points by B3LYP-D4 in C-PCM water in PySCF, 3 runs (3 to 20 atoms): 18 to 357 s each on 8 vCPUs (AMD EPYC).", "relaxation of the likeliest forms by B3LYP-D4 in C-PCM water, in PySCF, 4 runs (11 to 20 atoms): 326 to 791 s each on 8 vCPUs (AMD EPYC, Intel Xeon).", "a search by a learned potential (OrbMol-v2, with a cheap continuum), with single points and forces by B3LYP-D4 in C-PCM water in PySCF, 4 runs (11 to 20 atoms): 244 to 459 s each on 8 vCPUs (AMD EPYC, Intel Xeon).", "relaxation of the likeliest forms by B3LYP-D4 in C-PCM water, in PySCF (3 atoms): 17 s on 4 vCPUs (AMD EPYC).", "vibrations by B3LYP-D4 in C-PCM water, in PySCF, 4 runs (2 to 11 atoms): 5 to 289 s each on 4 vCPUs (AMD EPYC, Intel Xeon).", "def2-TZVPD single points in PySCF, in four functionals in SMD water, and in ωB97M-V also in C-PCM and a vacuum, 12 runs (2 to 20 atoms): 5 to 907 s each on 4 vCPUs (AMD EPYC).", "vibrations by B3LYP-D4 in C-PCM water, in PySCF, 4 runs (14 to 20 atoms): 217 to 451 s each on 16 vCPUs (AMD EPYC).", "a search of outer waters by a learned potential (OrbMol-v2, with a cheap continuum), 3 runs (44 to 56 atoms): 840 to 1,218 s each on 32 vCPUs (AMD EPYC).", "relaxation with outer waters by B3LYP-D4 in C-PCM water, in PySCF (56 atoms): 1,097 s on 32 vCPUs (AMD EPYC).", "vibrations with outer waters by B3LYP-D4 in C-PCM water, in PySCF, 6 runs (50 to 56 atoms): 1,467 to 2,171 s each on 32 vCPUs (AMD EPYC, Intel Xeon).", "def2-TZVPD single points in PySCF, in three functionals in SMD water (56 atoms): 1,250 s on 32 vCPUs (AMD EPYC).", "relaxation with outer waters by B3LYP-D4 in C-PCM water, in PySCF, 2 runs (44 to 50 atoms): 1,169 to 1,206 s each on 16 vCPUs (AMD EPYC).", "def2-TZVPD single points in PySCF, in three functionals in SMD water, 2 runs (44 to 50 atoms): 980 to 1,824 s each on 16 vCPUs (AMD EPYC, Intel Xeon).", "relaxation by B3LYP-D4 in C-PCM water, in PySCF (2 atoms): 17 s on 4 vCPUs (AMD EPYC)."]}